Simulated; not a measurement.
{"formula": "SrMgSbF", "space_group": "P4/nmm", "property": "point defect", "of": {"defect": "La on Sr's site"}, "method": {"name": "r²SCAN supercell at one k-point, searched from several starting structures in PBEsol, corrected for its size, and set against HSE06's band edges", "program": "VASP 6.6.1, with our DFT code for the band edges and the permittivity, and pydefect 0.10.1 for the correction"}, "notes": ["Charges from +1 to −1 were calculated, in a supercell of 48 atoms whose images lie 10.0 Å apart. There, at one mean-value k-point, away from Γ, VASP relaxed eight defect structures with PBEsol, and then, with r²SCAN, the best at each charge that the defect held. A relaxation stops, often at its first step in the second functional, once it is predicted to gain under 4 meV more in the first or 8 meV in the second, and that gain is counted. One that runs out of steps may have up to 50 meV left. The size correction (after Kumagai and Oba) uses a static permittivity of 14.8 to 15.7 by axis.", "Only the nearest neighbours are listed, so longer bonds may be left out.", "The remaining notes are on the crystal's structure and ground state.", "The gap in r²SCAN is typically 20 to 30% too narrow, by our tests.", "With spin–orbit coupling a gap in r²SCAN is usually too narrow, so it needn't be nearer the real one than the gap without."], "caution": "Some of these results are doubtful; see the notes after them.", "structure": {"origin_choice": 2, "cell": {"a": 4.467, "c": 9.442}, "sites": [["Sr", "2c", 0.25, 0.25, 0.3725], ["Mg", "2a", 0.75, 0.25, 0], ["Sb", "2c", 0.25, 0.25, 0.8121], ["F", "2b", 0.75, 0.25, 0.5]], "relaxed_in": "r²SCAN", "starting_structure": "a calculated one from the Alexandria database"}, "values": {"host_band_gap_eV": 1.69, "stable_charges": [1, 0], "further_charges_may_be_stable": true, "transition_levels": [{"charges": "+1/0", "above_valence_band_eV": null, "below_conduction_band_eV": null}], "formation_energy_with_fermi_level_at_valence_band_top_eV": {"+1": -0.68, "0": null}, "formation_energy_with_fermi_level_in_mid_gap_eV": 0.16, "growth_for_these_energies": {"favours_the_defect": "most", "chemical_potentials_from_elements_at_0_K_eV": {"La": -1.32, "Sr": -1.22}, "in_equilibrium_with": ["the phases into which the crystal would decompose, in its place", "elemental Mg", "solid SrF₂ from the Materials Project", "solid SrMg₂Sb₂ from the Materials Project", "solid MgF₂ from the Materials Project", "solid LaSb from the Materials Project"]}, "unpaired_electrons": {"+1": 0, "0": 1}}, "ground_state": {"method": "r²SCAN", "program": "our DFT code", "energy_above_hull_meV_per_atom": 24, "magnetic_order": "none"}, "notes_on_the_results": {"notes": ["Aligned by the mean electrostatic potential, HSE06's valence-band top lies 0.20 eV below r²SCAN's, and its conduction-band bottom 0.03 eV below r²SCAN's, whose gap is 1.52 eV with the supercell's settings. These values leave out spin–orbit coupling, which narrows the ground state's gap by 0.17 eV. Unless it is said below, a deep level stays put while those edges move, so its depth changes by that edge's shift.", "It isn't known whether the defect can turn negative.", "At a charge of +1, it has 4 F at 2.46 Å, where Sr had 4 F at 2.54 Å. At a charge of 0 the defect has the localised electron. 88% of its orbital is on one La. The La's 4 bonds to F, of 2.46 Å, lengthen by between 0.07 and 0.10 Å, and its 5 bonds to Sb, of 3.53 to 4.20 Å, lengthen by between 0.00 and 0.08 Å.", "These energies put the crystal 24 meV per atom above its competing phases of other formulas, which is within the functional's error, so it is taken as level with them, which narrows the chemical potentials' range or fixes them.", "The following capture's numbers are only for information, and aren't settled, since the energy of one of its two charges isn't. At a charge of 0 the defect can capture a hole from the valence-band top, which frees 1.38 eV. The atoms then move, by 1.8 amu^½ Å in mass-weighted distance, and give 0.30 eV to phonons, so the emission peaks at 1.08 eV. Of that relaxation, 0.16 eV is the correction for the cell's size, mostly for the ions' polarisation beyond it. The motion and its forces are only those within the cell. By the forces that set off that motion, the phonons' mean energy is 28 meV, and so the Huang–Rhys factor is 11. That makes the band 0.22 eV wide at half its height in the cold, and 0.31 eV at 300 K. The two states' parabolas cross 0.97 eV up, which is the classical barrier to capture without light. Any error in HSE06's gap passes into these energies.", "Where La has a partly filled d or f shell, its levels are less sure, since r²SCAN misplaces such a shell. At a charge of −1 the extra electrons spread widely from each of the search's usual starting structures that settled in PBEsol, whose conduction band lies too low. So three distorted starting structures were relaxed again at a k-point where that band lies 0.31 eV higher. None gave a settled structure with those electrons localised in the gap. A DX centre isn't ruled out.", "At a charge of 0 the electron settles on La, whose empty 4f levels r²SCAN puts too low, so that charge's energy and levels aren't settled.", "These numbers aren't settled, and are only for information. With the Fermi level at the valence-band top, the formation energy came out at 0.70 eV at a charge of 0. A localised carrier's energy is from an orbital of the distorted cell without it, and moves with its band edge from r²SCAN to HSE06. Counted from the valence-band top, the runs put the level (+1/0) at 1.38 eV.", "F₂ is taken as no richer than at 1000 K and 1 bar, and all else is at 0 K. With the Fermi level less than 0.68 eV above the valence-band top its energy is below zero, so it would form until it had pushed the Fermi level back."], "on_the_method": {"known_error": "Twenty donors' levels were 0.15 eV from measured ones on average, but the seven deeper than 0.1 eV were 0.4 off and the worst 1.4; formation energies were 0.5 eV off for Schottky and Frenkel pairs, nearly all in halides, and a like calculation of neutral oxygen vacancies was 0.8 eV off."}}, "run_times": {"this_property": ["Our DFT code, HSE06 single point with band energies (8 atoms, 75 k-points, bands at 3 k-points): 37 s on 16 vCPUs (AMD EPYC).", "Our DFT code, r²SCAN single point with band energies (8 atoms, 147 k-points, bands at 4 k-points): 7 s on 4 vCPUs (AMD EPYC).", "Our DFT code, r²SCAN DFPT Γ-point phonons, permittivity and Born charges with their ground state (8 atoms, 72 k-points, 200-point k-mesh for the density and further k-points of its own for the field's response): 53 s on 16 vCPUs (AMD EPYC).", "pydefect, finite-size charge corrections, 14 runs: 2 to 3 s each on 4 vCPUs (AMD EPYC), summing to 38 s.", "Its runs, timed or not, include those on the perfect crystal, and any on an element, but not those behind its hull of competing phases."]}}